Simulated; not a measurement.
{"formula": "La2W3O12", "space_group": "C2/c", "property": "a calculation that gave no result", "of": {"calculation": "a search for hops in a learned potential", "settings": {"ion": "O", "by": "interstitial"}}, "method": {"name": "a search for hops in a learned potential, for the crystal as relaxed in r²SCAN", "program": "UPET 0.3.1, and the DFT code"}, "notes": ["The remaining notes are on the crystal's structure and ground state.", "In a wide-gap oxide of Ti, V, Nb, Ta, Mo or W, the gap in r²SCAN is typically 0 to 15% below the measured edge of absorption, by our tests."], "structure": {"cell": {"a": 7.902, "b": 11.846, "c": 11.717, "beta": 109.42}, "sites": [["La", "8f", 0.1816, 0.1264, 0.096], ["W", "4e", 0, 0.8819, 0.25], ["W", "8f", 0.1543, 0.3537, 0.5464], ["O", "8f", 0.0123, 0.0404, 0.8853], ["O", "8f", 0.0685, 0.3001, 0.9617], ["O", "8f", 0.1179, 0.2126, 0.4266], ["O", "8f", 0.1373, 0.4613, 0.4413], ["O", "8f", 0.1909, 0.2043, 0.7803], ["O", "8f", 0.219, 0.4223, 0.69]], "relaxed_in": "r²SCAN", "starting_structure": "a calculated one from the Materials Project"}, "ground_state": {"method": "r²SCAN", "program": "dft", "energy_above_hull_meV_per_atom": 0, "magnetic_order": "none"}, "notes_on_the_results": {"notes": ["No barrier is given for interstitial O, since the search in the learned potential failed to reach the saddle of a hop that may decide the barrier, and a second search, in PET-OMat, gave no sound path either. So DFT had no sound path to calculate. The search ran in the learned potential PET-MAD, in a supercell of 68 atoms that repeats every 7.9 Å, with the crystal's lattice held. The interstitial and its saddles were then relaxed again in a cell of 272 atoms (16.2 Å), whose energies are given. The potential has no notion of charge. The interstitial can rest in several forms. The lowest turned up only along one of the paths, and is a pair of O atoms 2.38 Å apart that share one O5 site. Form A, which is 1.38 eV higher, is at (0.38, 0.07, 0.31), with 1 W at 2.00 Å and 1 O at 1.47 Å. Form B, which is 1.54 eV higher, is at (0.61, 0.16, 0.53), with 1 W at 2.10 Å and 1 O at 1.50 Å. Form C, which is 1.57 eV higher, is a pair of O atoms 1.51 Å apart that share one O5 site. Form D, which is 1.58 eV higher, is at (0.15, 0.24, 0.73), with 1 W at 1.97 Å and 1 O at 1.50 Å. Form E, which is 0.42 eV higher, is a pair of O atoms 2.41 Å apart that share one O5 site. Form F is 1.60 eV higher and G is 1.60 eV higher. Energies are counted from the interstitial's lowest form. The interstitial's lowest hops are one from form E to form E, in which 2 atoms move together, by 1.12 and 1.12 Å, with its saddle at 0.45 eV; one from form E to form E, in which 4 atoms move together, by 2.24, 2.14, 1.69 and 1.12 Å, at 0.75 eV (0.92 in the smaller cell); one from form B to form C, in which 3 atoms move together, by 2.39, 0.90 and 0.76 Å, at 1.57 eV in the smaller cell; one from form E to form C, in which 4 atoms move, but not in step, by 2.39, 2.14, 1.69 and 0.76 Å, at 1.57 eV in the smaller cell; one from form C to form C, in which 4 atoms move, but not in step, by 2.86, 2.26, 0.77 and 0.76 Å, at 1.57 eV. A saddle that is given only for the smaller cell couldn't be followed into the larger. Of 80 candidate hops, 17 were followed to a saddle. The search dropped 4 of the 80 beforehand, for lying over about 5 eV halfway or for sliding to another resting place. As the potential relaxes them, without DFT, the hops that it followed to a saddle cross the crystal along [101] at 0.75 eV, which fails a check and may be far off. That figure doesn't count as a value. Halfway along, and roughly relaxed by the potential in the smaller cell, one hop whose saddle wasn't reached lies at 0.55 eV. The search broke down there, so that is no result. Its band had its highest image at 43.26 eV when given up, which is no result either. The search was then repeated with PET-OMat as the potential. As the potential relaxes them, without DFT, the hops that it followed to a saddle cross the crystal along [101] at 1.37 eV, which is at best an upper limit. That figure doesn't count as a value. Halfway along, and roughly relaxed by the potential in the smaller cell, 6 hops whose saddles weren't reached lie at 0.35 eV (though its saddle is probably over 0.44), 0.39 eV, 0.46 eV, 0.48 eV, 0.56 eV and 0.65 eV. The search broke down there, so that is no result. One of their bands had its highest image at 0.98 eV when given up, which is no result either. Every barrier, place, length and energy here, but the perfect crystal's, comes from structures that the learned potential relaxed and DFT didn't. Fixed settings of the search for hops, unless a run says otherwise: BFGS relaxes the defect's forms to 0.015 eV/Å or for 150 steps, whichever comes first. Each hop is first relaxed halfway along, in up to 5 of the roomiest ways past the atoms in between. Only hops that may bear on a barrier, and a few more, get a band, by one of those ways. Another way gets one only if its middle lies below that band's top, so a lower way can be missed. A band starts with 5 to 9 images between its ends, and has springs of 1 eV/Å² and the improved tangent. FIRE moves it to 0.3 eV/Å or for 25 steps, and then, with its top image climbing and looser limits for the others, to 0.04 eV/Å or for 80 steps. A band that passes a resting place is split there. A top image that hasn't settled is then moved on its own, by BFGS. A hop is given up if its ends relax to other places, if over 0.12 eV/Å is left on its top image, or if an atom jumps over 2.2 Å between images. In a larger cell BFGS relaxes each form and saddle to 0.01 eV/Å or for 110 steps, with a saddle kept from moving along its unstable mode, or along its band if none is found. It counts as lost there if its fastest atom's distance to one of its 4 nearest neighbours changes by over 0.3 Å. Any band still running 120 minutes into the search is stopped, and so is any relaxation at 180 minutes. Fixed settings of the denser bands in PET-MAD: up to 12 hops that still have no saddle, and may decide the easiest path or the barrier that was asked for, get such bands from two starts, and keep the lower. Those have 7 to 35 images between their ends, whatever number the run has set, and springs of 5 eV/Å². FIRE moves them whole for up to 250 steps, and only then do their top images climb, by BFGS. They are given up 220 minutes into the search, and in this potential the search's other two limits on time are 180 minutes longer than usual. Within one search, any second potential only recalculates the energies, with no atom moved, and its figures aren't given here."]}, "run_times": {"this_calculation": ["The learned potential PET-MAD, relaxations and nudged elastic bands for an interstitial's hops, then single points of the smaller cell in PET-OMat (69 atoms, at least 17 paths, minima and saddles relaxed again with 273 atoms): 5.2 h on 16 vCPUs (Intel Xeon).", "The learned potential PET-OMat, relaxations and nudged elastic bands for an interstitial's hops, then single points of the smaller cell in PET-MAD (69 atoms, at least 19 paths, minima and saddles relaxed again with 273 atoms): 4.0 h on 16 vCPUs (Intel Xeon).", "Together these used 148 vCPU-hours."]}}